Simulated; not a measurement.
{"formula": "YSnF7", "space_group": "P2_1/c", "property": "surface energy and band edges", "of": {"face": "(1 0 0)", "termination": "F, with F at 1.81 Å beneath it as cut"}, "method": {"name": "r²SCAN on a slab, with HSE06 for the band edges that are marked so", "program": "dft", "known_error": "In our tests on ten faces, ionisation energies were on average 0.4 eV off in HSE06 and 0.8 in r²SCAN, and up to 1.1 and 1.7 too low (MgO), and seven faces' affinities 0.3 and 0.4 eV off on average, and up to 0.9 and 1.2; the surface energy is untested."}, "notes": ["The band edges are the crystal's own, and leave out the face's states in the gap.", "The cut isn't flat, but goes round some atoms.", "The cut breaks 6.0 Y–F (2.30 Å) bonds per nm², for the two new faces together.", "The slab is bare and stoichiometric. A learned potential (PET-OMat) chose its cut and starting positions, from which r²SCAN relaxed it, with its middle held. A reconstruction may have been missed.", "The values leave out spin–orbit coupling.", "The remaining notes are on the crystal's structure and ground state.", "The gap of a halide in r²SCAN is typically 25 to 35% too narrow, by our tests."], "caution": "Some of these results are doubtful; see the notes after them.", "structure": {"cell": {"a": 8.868, "b": 5.563, "c": 11.966, "beta": 117.62}, "sites": [["Y", "4e", 0.1866, 0.2416, 0.2654], ["Sn", "4e", 0.2719, 0.7433, 0.0431], ["F", "4e", 0.0226, 0.7415, 0.9462], ["F", "4e", 0.0327, 0.5864, 0.7332], ["F", "4e", 0.2558, 0.5448, 0.1741], ["F", "4e", 0.2723, 0.0252, 0.1426], ["F", "4e", 0.2782, 0.055, 0.4553], ["F", "4e", 0.2908, 0.5492, 0.4171], ["F", "4e", 0.479, 0.2268, 0.3605]], "relaxed_in": "r²SCAN", "starting_structure": "a calculated one from the Materials Project", "slab": {"atoms": 108, "thickness_A": 23.6, "surface_cell": {"a": 5.56, "b": 11.97, "gamma": 90.0}}}, "values": {"surface_energy_J_per_m2": 0.33, "ionisation_energy_eV": 11.08, "electron_affinity_eV": 4.85, "ionisation_energy_hse06_eV": 12.23, "electron_affinity_hse06_eV": 4.56, "gap_at_face_eV": 5.65, "filled_surface_states_above_valence_top_eV": 0.58, "tensile_surface_stress_averaged_over_directions_N_per_m": 1.1, "outer_atoms_move_out_from_slab_middle_A": {"F": 0.11}}, "ground_state": {"method": "r²SCAN", "program": "dft", "energy_above_hull_meV_per_atom": 0, "magnetic_order": "none"}, "notes_on_the_results": {"notes": ["The gap is wider than any in our tests, so the band edges may be off by more than in those."]}, "run_times": {"this_property": ["The learned potential PET-OMat, first guess at the structure, which DFT may not use (36 atoms): 17 s on 4 vCPUs (AMD EPYC).", "The learned potential PET-OMat, screening and relaxations of candidate slabs, 4 runs: from 2.4 min (at most 128 atoms, 1 face) to 12 min (at most 128 atoms, 13 faces) on 16 vCPUs, summing to 25 min.", "r²SCAN relaxation in a fixed cell, 6 runs (6 k-points, cell with vacuum): from 26 s (72 atoms, 6 steps) to 1.9 min (108 atoms, 4 steps) on 16 vCPUs, summing to 6.7 min.", "r²SCAN single point, 11 runs: from 6 s (36 atoms, 6 k-points, cell with vacuum) to 77 s (108 atoms, 8 k-points, cell with vacuum) on 16 vCPUs, summing to 5.9 min.", "r²SCAN single point (36 atoms, 24 k-points): 24 s on 4 vCPUs (Intel Xeon).", "r²SCAN single point with band energies, 3 runs (cell with vacuum): from 47 s (72 atoms, 12 k-points, bands at 29 k-points) to 4.6 min (108 atoms, 8 k-points, bands at 22 k-points) on 16 vCPUs, summing to 6.6 min.", "r²SCAN single point with band energies, 2 runs (36 atoms, bands at 1 k-point): 15 s (12 k-points) and 18 s (18 k-points) on 4 vCPUs (Intel Xeon).", "HSE06 single point (36 atoms, 12 k-points): 23 s on 16 vCPUs (AMD EPYC).", "HSE06 single point, 3 runs (6 k-points, cell with vacuum): from 29 s (36 atoms) to 5.1 min (72 atoms) on 16 vCPUs (Intel Xeon), summing to 9.4 min.", "Together these used 14 vCPU-hours.", "These runs were for 3 cuts of its faces together."]}}